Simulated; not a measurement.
{"formula": "CaZn2Al", "space_group": "Cmcm", "property": "relaxed structure and formation energy", "method": {"name": "r²SCAN", "program": "dft", "known_error": "On alloys and other crystals with few anions or none in our tests, it missed measured formation enthalpies by 0.05 eV per atom and volumes by 1.5% on average. Its competing phases and elements may have used any of our builds. Put on one zero, their energies agreed within 0.13 meV per atom in nine of ten, but about one magnetic run in fifty ended in another state."}, "notes": ["A learned potential took the relaxation's first steps, and DFT finished it. No distortion of lower symmetry was looked for, except any that an order of spins or orbitals brings, so the crystal may be unstable against one.", "The hull is built from a list of measured and predicted phases of these elements, in the same method. Most of those were relaxed by a learned potential and then loosely by DFT, which in a few left the potential's cell as it was.", "The states at the Fermi level are averaged over about 0.1 eV.", "The formation energy is relative to fcc Ca, hcp Zn and fcc Al.", "Our list of phases has no other structure of this formula, so none was compared."], "structure": {"cell": {"a": 4.408, "b": 10.55, "c": 6.652}, "sites": [["Ca", "4c", 0, 0.0841, 0.25], ["Zn", "8f", 0, 0.3777, 0.0602], ["Al", "4c", 0, 0.7911, 0.25]], "relaxed_in": "r²SCAN", "before_relaxation": {"source": "a calculated one from the Alexandria database", "space_group": "Cmcm", "cell": {"a": 4.412, "b": 10.594, "c": 6.808}, "sites": [["Ca", "4c", 0, 0.0818, 0.25], ["Zn", "8f", 0, 0.3757, 0.0597], ["Al", "4c", 0, 0.7894, 0.25]]}}, "values": {"formation_energy_eV_per_atom": -0.291, "energy_above_hull_meV_per_atom": 39, "cohesive_energy_eV_per_atom": 2.45, "band_gap_eV": 0.0, "states_at_fermi_level_per_eV_per_atom": 0.35, "unenhanced_sommerfeld_coefficient_mJ_per_K2_per_mol_of_atoms": 0.84, "density_g_per_cm3": 4.25, "volume_Å3_per_atom": 19.34, "magnetic_order": "none", "dimensions_of_bonding": 3, "is_polar": false, "nearest_neighbours_Å": {"Zn–Zn": 2.53, "Zn–Al": 2.7, "Ca–Zn": 3.05}, "neighbours": {"Ca": "10 Zn (4 at 3.05, 2 at 3.34 and 4 at 3.35 Å), 5 Al (1 at 3.09, 2 at 3.10 and 2 at 3.58 Å) and 2 Ca at 3.77 Å", "Zn": "2 Zn at 2.53 and 2.70 Å, 3 Al (2 at 2.70 and 1 at 2.73 Å) and 5 Ca (2 at 3.05, 1 at 3.34 and 2 at 3.35 Å)", "Al": "6 Zn (4 at 2.70 and 2 at 2.73 Å) and 5 Ca (1 at 3.09, 2 at 3.10 and 2 at 3.58 Å)"}, "lowest_mixture_of_other_formulas": [{"formula": "CaZn2Al2", "space_group": "I4/mmm", "share_of_atoms": 0.625, "formation_energy_eV_per_atom": -0.338, "structure_is_from": "the Materials Project"}, {"formula": "CaZn2", "space_group": "Imma", "share_of_atoms": 0.375, "formation_energy_eV_per_atom": -0.318, "structure_is_from": "the Materials Project"}], "energy_above_that_mixture_meV_per_atom": 39}, "notes_on_the_results": {"notes": ["The relaxed crystal is itself among the listed phases, one from Alexandria.", "No lower state came from starting with parallel spins."]}, "run_times": {"relaxation_and_ground_state": ["The learned potential PET-MAD, first guess at the structure, which DFT may not use (8 atoms): 13 s on 4 vCPUs (AMD EPYC).", "r²SCAN single point, 5 runs (8 atoms): from 8 s (240 k-points, light settings) to 20 s (576 k-points) on 4 vCPUs (AMD EPYC), summing to 72 s.", "r²SCAN relaxation, 2 runs (8 atoms): 6 s (240 k-points, 6 steps) and 11 s (576 k-points, 5 steps) on 16 vCPUs (AMD EPYC).", "r²SCAN single point with band energies (8 atoms, 300 k-points, bands at 262 k-points): 7 s on 16 vCPUs (AMD EPYC).", "Together these used 12 vCPU-minutes."]}}